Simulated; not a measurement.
{"formula": "Sn3PS4F3", "space_group": "R3", "property": "piezoelectric response", "method": {"name": "r²SCAN, from the Berry phases and stresses of strained cells, the Born charges and the vibrations at Γ, at 0 K", "program": "dft", "known_error": "In our tests of r²SCAN on three crystals like wurtzite, d₃₃ was 2 to 20% from the measured one, and a soft crystal's coefficients, or those whose electrons' and atoms' parts largely cancel, can be much further off."}, "notes": ["The coefficients are the independent ones of one domain, in Voigt's notation, with x along a and y in the plane of a and b. e is for a held strain, and d for a free crystal. Both change sign in the inverted crystal.", "The values leave out spin–orbit coupling.", "The remaining notes are on the crystal's structure and ground state.", "The gap in r²SCAN is typically 20 to 30% too narrow, by our tests."], "caution": "Some of these results are doubtful; see the notes after them.", "values": {"largest_longitudinal_e_C_per_m2": 0.66, "largest_longitudinal_d_pC_per_N": null, "largest_shear_d_pC_per_N": null, "size_of_hydrostatic_d_pC_per_N": 14.4, "largest_longitudinal_g_mV_m_per_N": 329, "largest_thickness_coupling_k2_percent": 17.3, "largest_shear_thickness_coupling_k2_percent": 21.4, "largest_clamped_film_e31f_C_per_m2": 0.54, "largest_harvesting_figure_GPa": 2.1, "e_C_per_m2": {"e11": 0.02, "e14": -0.09, "e15": -0.46, "e22": -0.31, "e31": -0.09, "e33": -0.54}, "d_pC_per_N": null, "elastic_constants_GPa": {"C11": 12.1, "C12": 6.5, "C13": 6.3, "C33": 37.2, "C44": 8.6, "C14": -1.0, "C15": 0.1}}, "structure": {"cell": {"a": 12.909, "c": 5.929}, "sites": [["Sn", "9b", 0.092, 0.5293, 0], ["P", "3a", 0, 0, 0.91], ["S", "3a", 0, 0, 0.5659], ["S", "9b", -0.1134, 0.8299, 1.0243], ["F", "9b", 0.099, 0.3897, 0.163]], "relaxed_in": "r²SCAN", "starting_structure": "a calculated one from the Open Quantum Materials Database"}, "ground_state": {"method": "r²SCAN", "program": "dft", "energy_above_hull_meV_per_atom": 49, "magnetic_order": "none"}, "notes_on_the_results": {"notes": ["Strain coefficients, for a free crystal, as calculated but too unsure to count: d₁₁ = 2.8, d₁₄ = −9.0, d₁₅ = −42.5, d₂₂ = −48.0, d₃₁ = 0.0 and d₃₃ = −14.4 pC/N.", "The longitudinal e is largest in size along (x, y, z) = (0.00, 0.78, 0.63), at −0.66 C/m². Of that, 0.00 comes from the electrons with the atoms held, and −0.66 from the atoms' shifts.", "A plate's most nearly longitudinal thickness vibration has a coupling k² of up to 17.3%, with the plate's normal along (x, y, z) = (0.05, 0.97, 0.23). Along it, the static permittivity with the cell held is 13.3, and the stiffness against stretching is 14 GPa. A shear thickness vibration's k² is up to 21.4%, with the normal along a. Its motion is along (x, y, z) = (0.00, −0.28, 0.96), with an e of 0.53 C/m² in size and a stiffness at zero field of 8.7 GPa. The static permittivity along that normal is 13.4.", "In a film that its substrate holds in the plane, the transverse coefficient e₃₁,f, which is the charge on its faces for a stretch in the plane, is up to 0.54 C/m² in size, with the film's normal along (x, y, z) = (−0.64, −0.64, 0.42). With that normal, e₃₁,f is +0.54 C/m² for a stretch along (x, y, z) = (−0.25, 0.70, 0.67), against +0.06 for one across that. Of the +0.54, +0.04 comes from the electrons with the atoms held, and +0.50 from the atoms' shifts, to which the vibration at 130 cm⁻¹ (45% Sn, 36% S and 19% F, by kinetic energy) gives +0.31. The harvesting figure e₃₁,f²/ε is up to 2.1 GPa, with the normal along (x, y, z) = (−0.63, −0.63, 0.44), where the film's relative permittivity is 15.8.", "The strain coefficients d are too unsure to count one by one, since together they would change by more than a quarter with C₁₁, C₂₂, … C₆₆ each 1 GPa stiffer and the vibrations stiffer by their likely error. Most of that change comes from the elastic constants. So stiffened, the largest longitudinal d would be 39.5 pC/N and the largest shear coefficient would be 75.2 pC/N. A plate's largest voltage coefficient g is less sensitive, and is 329 mV m/N in size, with the field along (x, y, z) = (0.00, 0.94, 0.33). The hydrostatic coefficient, which is the polarisation that an equal pressure on all sides gives, is less sensitive, and is 14.4 pC/N in size. For a field along the polar axis, in whichever sense gives the larger result, the least of the three principal strain coefficients is 0.0 pC/N. That is no further from zero than its error of 0.8 pC/N, so its sign isn't settled.", "Those oversensitive figures came out as follows: the largest longitudinal d 53.9 pC/N and the largest shear coefficient 105.4 pC/N.", "The remaining notes are on the crystal's structure and ground state.", "The crystal's relaxation moved far from the starting structure."]}, "run_times": {"this_property": ["r²SCAN DFPT Γ-point phonons, permittivity and Born charges with their ground state (11 atoms, 80 k-points, further k-points of its own for the field's response): 22 s on 16 vCPUs (AMD EPYC).", "r²SCAN single point with Berry-phase polarisation (11 atoms, 5×5×5 k-mesh): 8 s on 4 vCPUs (AMD EPYC).", "r²SCAN single point with Berry-phase polarisation, 4 runs (11 atoms, 5×5×5 k-mesh): 8 to 12 s each on 16 vCPUs (AMD EPYC), summing to 40 s.", "Together these used 17 vCPU-minutes."]}}